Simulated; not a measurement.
{"material": "amorphous TiO₂", "defect": "Ga in place of Ti", "method": "These results are calculated by density functional theory, in the hybrid HSE06 unless a key names another functional. The film is modelled by 6 periodic cells, with no surface, which were chosen from 8 for a low energy and a wide gap. First the learned potential PET-MAD-S 1.6 quenched them from the melt at about 50 K/ps, with springs to keep hot anions from pairing. r²SCAN then aged each by keeping whichever of over 100 local disturbances lowered it, and r²SCAN+rVV10 relaxed it to zero stress. Plain r²SCAN then relaxed its atoms once more. Each site is a random Ti atom of a cell. The film only relaxes about the defect, and isn't melted or annealed with it, so an impurity that was there during growth may be bonded otherwise. Our plane-wave PAW DFT code relaxed each charge at fixed volume and spin, first in r²SCAN (500 eV) from distorted starts and from the neighbouring charges' structures, and then in HSE06 (450 eV) from the best of those, at Γ. Spin–orbit coupling and zero-point motion are left out. Charged cells have Kumagai and Oba's correction, and vertical levels that of Gake et al., both in our own code, with the film's dielectric constants from perturbation theory in r²SCAN, at Γ in one to three of its cells.", "known_error": "In our tests, mostly on vacancies, H and main-group guests in oxides and nitrides, a site's thermodynamic level in HSE06 moved by 0.05 eV in VASP at the same structures (root mean square), by 0.2 in a cell four times as large, and by 0.2 with 60% more starts, which moved a mean of six sites by 0.1. Most hardly moved, and a few by 1 eV or more. Those starts moved HSE06's vertical levels by 0.4 eV, and formation energies in both HSE06 and r²SCAN by 0.2, apart from two sites in Si₃N₄. Where we compared them, HSE06's gaps of such cells lay from about 1.5 eV under measured ones (SiO₂ and AlN) to about 1 over (Nb₂O₅), so whether a level near an edge is in a real film's gap isn't settled.", "check_against_measurements": "In HSE06, eleven vertical levels in amorphous oxides were 0.9 eV from measured absorption, photoemission and detrapping energies (root mean square), which misses our bar of 0.6, though an absorption also has the attraction that these leave out. The error in a change was 1.2 eV, against 2.1 for predicting none. HSE06's thermodynamic levels in two silicate glasses failed against redox potentials in melts: under 80% of pairs were in order, and changes were worse than predicting none. A melt compensates each charge and these cells don't, and the errors follow the defect's charge, by about 1 eV for each unit.", "definitions": "A level is the Fermi level at which two relaxed charges are equal in energy, whatever barrier lies between them. A vertical level keeps the atoms of its first charge, and has no attraction between electron and hole. Each method's edges are its own highest filled and lowest empty levels of the same cell with nothing added. They can be tail states, and they and the film's own traps can lie on the miscoordinated atoms that a fast quench leaves. U is the level at which a charge gains an electron less that at which it loses one. It is given only at sites where every carrier is on or beside the defect, and the spin on the Ga changes in both steps with no bond between anions made or broken, so its mean needn't be the difference of the mean levels. A carrier counts as spread if under about half of it lies in a sphere of 15 atoms' volume. So small a cell can't hold a shallow, hydrogen-like state. A state with no unpaired electron is spin-restricted. Each method has its own state of each charge, which is the lowest that it found, except that one with a spread carrier has to be 0.7 eV lower to count, and one with a carrier trapped elsewhere 0.5 eV. Charges that weren't tried can be lower, as the film itself can trap further carriers. A bond is any contact within 0.45 Å of the covalent radii's sum that no third atom bridges at over 80°. Formation energies have the Fermi level at the method's own valence edge, and exchange atoms with α-Ga and ω-Ti. They leave out what the glass itself gained, where undoing the defect shows a gain. If the Ga held all the change, its formal valence would be the charge plus 4.", "charges_tried": ["0", "−1", "−2", "−3"], "sites": 6, "levels": [{"charges": "0/−1", "above_valence_edge_in_hse06_ev": {"mean": 1.17, "standard_deviation": 0.09, "sites": 6}, "below_conduction_edge_in_hse06_ev": {"mean": 3.07, "standard_deviation": 0.12, "sites": 6}, "above_valence_edge_by_site_in_hse06_ev": [1.09, 1.18, 1.11, 1.19, 1.13, 1.34], "above_valence_edge_where_all_carriers_are_on_or_beside_the_defect_in_hse06_ev": {"mean": 1.13, "standard_deviation": 0.05, "sites": 3}, "above_valence_edge_in_r2scan_ev": {"mean": 0.49, "standard_deviation": 0.11, "sites": 6}, "notes_on_hse06": ["At 3 of the 6 sites the spin changes on the atoms beside the Ga, and hardly on the Ga itself.", "At 3 of the 6 sites a carrier lies mainly on the film's atoms beyond the defect's first neighbours at charge 0, in a trap that the film has anyway or that the defect made."]}, {"charges": "−1/−2", "above_valence_edge_in_hse06_ev": {"mean": 3.6, "standard_deviation": 0.09, "sites": 6}, "below_conduction_edge_in_hse06_ev": {"mean": 0.65, "standard_deviation": 0.1, "sites": 6}, "above_valence_edge_by_site_in_hse06_ev": [3.55, 3.72, 3.53, 3.5, 3.66, 3.61], "above_valence_edge_in_r2scan_ev": {"mean": 2.92, "standard_deviation": 0.08, "sites": 6}, "notes_on_hse06": ["At all 6 sites a carrier lies mainly on the film's atoms beyond the defect's first neighbours at charge −2, in a trap that the film has anyway or that the defect made."]}, {"charges": "−2/−3", "above_valence_edge_in_hse06_ev": {"mean": 3.74, "standard_deviation": 0.13, "sites": 6}, "below_conduction_edge_in_hse06_ev": {"mean": 0.5, "standard_deviation": 0.11, "sites": 6}, "above_valence_edge_by_site_in_hse06_ev": [3.69, 3.82, 3.81, 3.71, 3.88, 3.53], "above_valence_edge_in_r2scan_ev": {"mean": 3.08, "standard_deviation": 0.09, "sites": 6}, "notes_on_hse06": ["At all 6 sites a carrier lies mainly on the film's atoms beyond the defect's first neighbours at charge −2 and −3, in a trap that the film has anyway or that the defect made."]}, {"charges": "−1/−3", "above_valence_edge_in_hse06_ev": {"mean": 3.67, "standard_deviation": 0.09, "sites": 6}, "below_conduction_edge_in_hse06_ev": {"mean": 0.57, "standard_deviation": 0.08, "sites": 6}, "above_valence_edge_by_site_in_hse06_ev": [3.62, 3.77, 3.67, 3.6, 3.77, 3.57], "above_valence_edge_in_r2scan_ev": {"mean": 3.0, "standard_deviation": 0.07, "sites": 6}, "notes_on_hse06": ["At all 6 sites a carrier lies mainly on the film's atoms beyond the defect's first neighbours at charge −3, in a trap that the film has anyway or that the defect made."]}], "vertical_levels": [{"from_charge": "0", "to_charge": "−1", "above_valence_edge_in_hse06_ev": {"mean": 2.76, "standard_deviation": 0.22, "sites": 3}, "below_conduction_edge_in_hse06_ev": {"mean": 1.5, "standard_deviation": 0.22, "sites": 3}, "above_valence_edge_by_site_in_hse06_ev": [2.59, null, 3.01, 2.69, null, null], "notes_on_hse06": ["At 3 of the 6 sites there is no value, as a carrier lay away from the defect, the orbital nearest the gap wasn't the defect's, the changed state wasn't found on it, or a calculation failed. The mean leaves such sites out."]}], "states_in_hse06": [{"charge": "0", "sites_by_where_its_carriers_lie": {"on or beside the defect": 3, "some trapped elsewhere in the film": 3}, "sites_where_it_is_the_lowest_of_the_charges_tried_somewhere_in_the_gap": 6, "sites_by_unpaired_electrons": {"1": 6}, "sites_by_element_with_most_spin": {"O": 6}, "the_guests_spin_and_bonds_are_of": "the 3 of these sites with no carrier elsewhere", "spin_on_the_added_Ga_where_the_state_has_unpaired_electrons": {"mean": 0.0, "standard_deviation": 0.0, "sites": 3}, "bonds_of_the_added_Ga": {"O": {"mean_number": 6.0, "mean_length_angstrom": 1.99}}, "formation_energy_in_r2scan_ev": {"mean": 5.8, "standard_deviation": 0.22, "sites": 6}}, {"charge": "−1", "sites_where_it_is_the_lowest_of_the_charges_tried_somewhere_in_the_gap": 6, "sites_by_unpaired_electrons": {"0": 6}, "bonds_of_the_added_Ga": {"O": {"mean_number": 5.3, "mean_length_angstrom": 1.96}}, "formation_energy_in_r2scan_ev": {"mean": 6.29, "standard_deviation": 0.13, "sites": 6}}, {"charge": "−2", "sites_by_where_its_carriers_lie": {"some trapped elsewhere in the film": 6}, "sites_where_it_is_the_lowest_of_the_charges_tried_somewhere_in_the_gap": 5, "sites_by_unpaired_electrons": {"1": 6}, "sites_by_element_with_most_spin": {"Ti": 6}, "spin_on_the_added_Ga_where_the_state_has_unpaired_electrons": {"mean": 0.0, "standard_deviation": 0.0, "sites": 6}, "bonds_of_the_added_Ga": {"O": {"mean_number": 5.3, "mean_length_angstrom": 1.96}}, "formation_energy_in_r2scan_ev": {"mean": 9.21, "standard_deviation": 0.12, "sites": 6}}, {"charge": "−3", "sites_by_where_its_carriers_lie": {"some trapped elsewhere in the film": 6}, "sites_where_it_is_the_lowest_of_the_charges_tried_somewhere_in_the_gap": 6, "sites_by_unpaired_electrons": {"2": 6}, "sites_by_element_with_most_spin": {"Ti": 6}, "spin_on_the_added_Ga_where_the_state_has_unpaired_electrons": {"mean": 0.0, "standard_deviation": 0.0, "sites": 6}, "bonds_of_the_added_Ga": {"O": {"mean_number": 5.0, "mean_length_angstrom": 1.94}}, "formation_energy_in_r2scan_ev": {"mean": 12.29, "standard_deviation": 0.19, "sites": 6}}], "film": {"cells": 6, "atoms_in_a_cell": {"O": 72, "Ti": 36}, "atoms_of_all_its_cells_by_number_of_bonds_in_r2scan": {"O": {"2": 92, "3": 292, "4": 48}, "Ti": {"4": 3, "5": 57, "6": 137, "7": 19}}, "density_in_r2scan_rvv10_g_per_cm3": 3.85, "static_dielectric_constant_in_r2scan": 33.0, "electronic_dielectric_constant_in_r2scan": 5.6, "gap_in_hse06_ev": 4.24, "gap_in_r2scan_ev": 2.98, "cells_found_to_trap_one_hole_stably_with_nothing_added_in_hse06": "6 of 6", "level_of_that_hole_above_valence_edge_in_hse06_ev": {"mean": 1.12, "standard_deviation": 0.08, "sites": 6}, "cells_found_to_trap_one_electron_stably_with_nothing_added_in_hse06": "6 of 6", "level_of_that_electron_above_valence_edge_in_hse06_ev": {"mean": 3.54, "standard_deviation": 0.08, "sites": 6}}, "run_times": ["a batch of r²SCAN relaxations in our DFT code, 106 runs (108 atoms): 12 to 832 s each on 16 vCPUs (AMD EPYC, Intel Xeon).", "a batch of HSE06 relaxations in our DFT code, 46 runs (108 atoms): 41 to 919 s each on 16 vCPUs (AMD EPYC, Intel Xeon).", "a batch of HSE06 single points in our DFT code, 3 runs (108 atoms): 37 to 41 s each on 16 vCPUs (AMD EPYC)."]}